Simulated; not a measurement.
{"formula": "DyPd2Ge2", "space_group": "I4/mmm", "property": "plasma frequency and Fermi velocity", "method": {"name": "r²SCAN", "program": "Our DFT code and BoltzTraP2 26.3.1", "known_error": "In our tests on 28 metals, its plasma frequencies missed the measured ones by 13% in the median and were mostly too high, most of all in the magnets Fe and FeSn, at 1.7 and 2.6 times the measured."}, "notes": ["BoltzTraP2 interpolated the bands from 210 irreducible k-points. The sums over the Fermi surface are at 300 K, without spin–orbit coupling. The plasma frequency is Drude's, unscreened. All electrons are taken to have one mean free path λ, which isn't calculated. Correlations that make electrons heavier are left out.", "The remaining notes are on the crystal's structure and ground state.", "Dy is calculated as trivalent, with its 4f electrons held in the core, so their moment and levels are left out. Its PAW file is pslibrary's, regenerated with an added f projector that was set by agreement with VASP."], "caution": "The crystal's structure or ground state is in some doubt; see the notes after the results.", "structure": {"cell": {"a": 4.223, "c": 10.142}, "sites": [["Dy", "2a", 0, 0, 0], ["Pd", "4d", 0, 0.5, 0.25], ["Ge", "4e", 0, 0, 0.3811]], "relaxed_in": "r²SCAN", "starting_structure": "a calculated one from the Materials Project"}, "values": {"plasma_frequency_eV": 5.51, "rms_fermi_velocity_1e5_m_per_s": 6.89, "resistivity_times_mean_free_path_1e-16_ohm_m2": 11.5, "lowest_plasma_frequency_eV": 4.66, "highest_plasma_frequency_eV": 6.91, "resistivity_times_mean_free_path_along_best_axis_1e-16_ohm_m2": 7.77, "resistivity_times_mean_free_path_along_worst_axis_1e-16_ohm_m2": 15.2}, "ground_state": {"method": "r²SCAN", "program": "our DFT code", "energy_above_hull_meV_per_atom": 0, "magnetic_order_without_4f_moments": "none"}, "notes_on_the_results": {"notes": ["The plasma frequency is 4.66 eV in the ab plane and 6.91 along c, with a root mean square of 5.51. On their own k-mesh, these sums have 0.44 states per eV and atom at the Fermi level.", "The resistivity times λ is 15.2 × 10⁻¹⁶ Ω m² in the ab plane and 7.77 along c, with a harmonic mean of 11.5.", "The remaining notes are on the crystal's structure and ground state.", "Learned potentials relaxed some other structures of this formula and put them higher, and DFT didn't calculate them, so one may still be lower."]}, "run_times": {"this_property": ["Our DFT code, r²SCAN single point with band energies, 3 runs (5 atoms, 512 k-points): from 12 s (bands at 89 k-points) to 18 s (bands at 320 k-points) on 4 vCPUs (AMD EPYC), summing to 46 s.", "BoltzTraP2, band interpolation and Boltzmann transport, 2 runs (5 atoms, 4 bands): 8 s (89 irreducible k-points) and 8 s (210 irreducible k-points) on 4 vCPUs (AMD EPYC).", "Together these used 4.1 vCPU-minutes."]}}